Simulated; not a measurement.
{"formula": "BaSr3Pd", "space_group": "Cmmm", "property": "optical response and colour of a metal", "method": {"name": "r²SCAN+rVV10", "program": "dft", "known_error": "In our tests on 21 metals, its reflectance near 633 nm missed the measured one by 4 percentage points in the median, but by 19 to 28 in copper, TiN and AuAl₂, and in an earlier test by 38 in VN."}, "notes": ["The spectrum is that of independent particles, without local fields or spin–orbit coupling. The free electrons' damping isn't calculated, but taken as 0.1 eV. The transitions between bands are smeared by 0.1 eV, and their lifetimes, which would smooth peaks and dips, are left out.", "A reflectance is a flat surface's at normal incidence, and the colour is that of its mirror reflection in daylight. They and ε are means over polarisations. The film is free-standing and has that mean ε, and the sunlight is AM1.5G. The sphere is far smaller than the wavelength, and a value for a range is a mean over photon energy.", "Local fields would change ε most for light polarised perpendicular to its layers.", "The lowest plasmon is taken as the first energy at which ε₁ rises through zero with an ε₂ under 2, or under 5 if that zero is sharp. The strongest peak of energy loss can lie far higher."], "values": {"unscreened_plasma_energy_of_free_electrons_eV": 1.74, "least_unscreened_plasma_energy_over_polarisations_eV": 1.56, "polarisation_of_plasmon_and_onset": "along b", "lowest_plasmon_eV": 5.26, "interband_onset_eV": null, "reflectance_percent": {"450 nm": 46, "550 nm": 62, "633 nm": 63, "650 nm": 63}, "permittivity_at_633_nm": {"ε1": -7.4, "ε2": 8.4}, "interband_ε2": {"0.5 eV": 53, "0.75 eV": 47, "1 eV": 29, "1.25 eV": 19, "1.5 eV": 13, "2 eV": 7.7, "3 eV": 3.7, "5 eV": 1.5}, "plasmonic_quality_−ε1/ε2_at_633_nm": 0.88, "colour_CIELAB": {"L*": 82, "a*": -2, "b*": 14, "C*": 14}, "sunlight_absorbed_by_an_opaque_piece_percent": 40, "daylight_through_a_10_nm_film_percent": 54, "width_of_hyperbolic_range_eV": 0.0, "absorption_of_a_small_sphere_in_water_um2_per_um3": {"400 to 700 nm": 51, "700 to 1350 nm": 8.0}, "mean_interband_ε2_from_800_to_2500_nm": 31}, "structure": {"cell": {"a": 8.622, "b": 12.518, "c": 8.659}, "sites": [["Ba", "4i", 0, 0.2432, 0], ["Sr", "4j", 0, 0.2604, 0.5], ["Sr", "8o", 0.2463, 0, 0.2566], ["Pd", "2a", 0, 0, 0], ["Pd", "2c", 0.5, 0, 0.5]], "relaxed_in": "r²SCAN+rVV10", "starting_structure": "a calculated one from the Alexandria database"}, "ground_state": {"method": "r²SCAN+rVV10", "program": "dft", "energy_above_hull_meV_per_atom": 5, "magnetic_order": "none"}, "notes_on_the_results": {"notes": ["The free electrons' plasma energy is 1.74 eV (1.6 along a, 2.0 along b and 1.6 along c). The plasmon is given for light polarised along b, where the crystal conducts best. With the transitions between bands, the lowest plasmon lies at 5.26 eV, where that polarisation's ε₁ rises through zero and ε₂, with the free electrons' part, is 1.5. By axis, the lowest plasmons are: 5.12 eV (a zero at 0.16 eV is too damped) along a, 5.26 eV along b and 5.23 eV (a zero at 0.10 eV is too damped) along c.", "For light polarised along b, the ε₂ of the transitions between bands is already over 1 at 0.3 eV, the lowest energy that is looked at, so no onset is given. A clear window, in which it stays under 1 just above the plasmon, is looked for only where the plasmon lies under 5 eV.", "Between 0.5 and 5 eV, a small sphere of it in water absorbs with its most prominent peak at 4.40 eV, where its cross-section for each volume is 98 μm² per μm³ and ε is −1.6 + 2.3i for the polarisation that absorbs most. The sphere's plasmon needs ε₁ near −3.5 and a small ε₂.", "From 5.66 eV to 6.42 eV, ε₁ is negative for one polarisation and positive for another, and that is the widest of several such stretches. But to count as hyperbolic it has to be larger in size than ε₂ in both, and no such range is 0.05 eV wide. Within that stretch it comes nearest at 5.93 eV, where ε is 0.23 + 1.7i along a, −0.32 + 2.0i along b and 0.26 + 1.6i along c."]}, "run_times": {"this_property": ["r²SCAN+rVV10 single point with independent-particle optics (10 atoms, 128 k-points, 64-point k-mesh for the optics, 229 bands, k·p interpolation between the k-points): 4.1 min on 4 vCPUs (Intel Xeon)."]}}